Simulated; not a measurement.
{"formula": "BaGe(BO3)2", "space_group": "R-3", "property": "lattice thermal conductivity", "of": {"temperature_K": 600}, "method": {"name": "the phonons' Boltzmann equation with three-phonon, four-phonon and isotope scattering, and wave-like tunnelling between branches, on forces from r²SCAN", "program": "The DFT code, phono3py 4.13 and FourPhonon 1.3, with our own scripts for the force constants", "known_error": "In our test of r²SCAN near 300 K on 44 crystals that are bonded in three dimensions, it lay typically 13% above single crystals' measured values and 50% above polycrystals', and one in ten was off by a factor of 2."}, "notes": ["The crystal is taken as perfectly ordered, and any mixing of its elements on one kind of site, as in a solid solution, would usually lower the conductivity, and greatly if their masses differ widely.", "The conductivity is a mean over directions, for the perfect lattice as it is at 0 K, whether or not that survives to this temperature.", "The force constants were fitted to the forces in 142 randomly displaced supercells, with Born charges found by perturbation theory with r²SCAN.", "The strongest bonds set the cubic forces' share, which says little of a loosely held atom.", "The carriers' medians are weighted by the heat that each mode carries, and that of the free path needn't be the product of the other two. These medians follow whichever modes still carry the heat, so more scattering can raise them.", "The carriers' speed along a direction is only its part that way, and the figures that name no direction are of the mean.", "Branches are counted from the lowest at each wavevector.", "The phonons' mesh has 1,089 wavevectors, and a listed mode's share of the heat is that of all its equivalent wavevectors together. The modes nearest Γ also stand for the longer waves that the mesh misses, so their shares, and those of the lowest frequencies, depend on the mesh. The four-phonon rates are sampled at random, so the lifetime and share of a mode that is scattered mostly that way can be far off.", "Tunnelling between branches is in the conductivity, and is left out of the shares of the heat and of the medians.", "Wavevectors q are in the reciprocal axes of the conventional cell.", "The remaining notes are on the crystal's structure and ground state.", "The gap in r²SCAN is typically 20 to 30% too narrow, by our tests."], "structure": {"cell": {"a": 4.852, "c": 17.273}, "sites": [["Ba", "3a", 0, 0, 0], ["Ge", "3b", 0, 0, 0.5], ["B", "6c", 0, 0, 0.2253], ["O", "18f", 0.0193, 0.4318, 0.8974]], "relaxed_in": "r²SCAN", "starting_structure": "a calculated one from the Open Quantum Materials Database"}, "values": {"conductivity_W_per_m_K": 3.2, "conductivity_by_axis_W_per_m_K": {"a": 4.1, "b": 4.1, "c": 1.6}, "isotopically_pure_conductivity_W_per_m_K": 3.3, "conductivity_in_100_nm_grains_W_per_m_K": 2.6, "conductivity_by_axis_within_one_100_nm_grain_W_per_m_K": {"a": 3.3, "b": 3.3, "c": 1.2}, "frequency_below_which_heat_is_carried_in_100_nm_grains_cm-1": {"50%": 79, "90%": 315}, "percent_of_heat_by_the_lowest_three_branches_in_100_nm_grains": 56, "lattice_thermal_diffusivity_mm2_per_s": 1.1, "isochoric_heat_capacity_MJ_per_m3_K": 2.98, "heat_carriers": {"median_free_path_nm": 13, "median_speed_km_per_s": 3.1, "median_lifetime_ps": 5.1, "percent_of_heat_capacity_that_carries_half_the_heat": 0.85}, "heat_carriers_along_the_best_direction": {"median_speed_km_per_s": 2.5, "median_lifetime_ps": 3.9, "percent_of_heat_capacity_that_carries_half_the_heat": 0.7}, "heat_carriers_along_the_worst_direction": {"median_speed_km_per_s": 2.0, "median_lifetime_ps": 7.9, "percent_of_heat_capacity_that_carries_half_the_heat": 0.27}, "frequency_below_which_heat_is_carried_cm-1": {"50%": 63, "90%": 283}, "percent_of_heat_by_frequency_cm-1": {"0 to 50": 27, "50 to 100": 39, "100 to 150": 10, "150 to 200": 9, "200 to 250": 6, "250 to 300": 2, "300 to 350": 1, "350 to 400": 2, "400 to 450": 2, "over 450": 4}, "percent_of_heat_by_branch": {"1": 19, "2": 24, "3": 21, "4": 3, "5": 9, "6": 5, "7 to 30": 18}, "modes_that_carry_the_most_heat": [{"branch": 3, "at": "q = (1/11, 0, 0)", "equivalent_wavevectors": 6, "frequency_cm-1": 55, "speed_km_per_s": 7.0, "lifetime_ps": 15, "percent_of_heat": 9.2}, {"branch": 2, "at": "q = (1/11, 0, 0)", "equivalent_wavevectors": 6, "frequency_cm-1": 34, "speed_km_per_s": 4.4, "lifetime_ps": 19, "percent_of_heat": 4.6}, {"branch": 2, "at": "q = (1/11, 0, 1/3)", "equivalent_wavevectors": 6, "frequency_cm-1": 32, "speed_km_per_s": 3.9, "lifetime_ps": 19, "percent_of_heat": 3.1}, {"branch": 2, "at": "q = (0, 1/11, 1/3)", "equivalent_wavevectors": 6, "frequency_cm-1": 39, "speed_km_per_s": 4.7, "lifetime_ps": 13, "percent_of_heat": 3.1}, {"branch": 3, "at": "q = (0, 1/11, 1/3)", "equivalent_wavevectors": 6, "frequency_cm-1": 58, "speed_km_per_s": 6.0, "lifetime_ps": 7.8, "percent_of_heat": 3.1}, {"branch": 3, "at": "q = (1/11, 0, 1/3)", "equivalent_wavevectors": 6, "frequency_cm-1": 63, "speed_km_per_s": 6.2, "lifetime_ps": 6.4, "percent_of_heat": 2.6}, {"branch": 3, "at": "q = (0, 0, 1/3)", "equivalent_wavevectors": 2, "frequency_cm-1": 32, "speed_km_per_s": 4.9, "lifetime_ps": 21, "percent_of_heat": 2.1}, {"branch": 1, "at": "q = (1/11, 0, 1/3)", "equivalent_wavevectors": 6, "frequency_cm-1": 28, "speed_km_per_s": 3.0, "lifetime_ps": 20, "percent_of_heat": 2.0}], "heat_capacity_weighted_anharmonic_linewidth_percent_of_frequency": 3.4, "cubic_forces_at_classical_thermal_displacements_percent_of_harmonic": 19, "four_phonon_percent_of_heat_carrying_phonons_scattering": 18, "tunnelling_percent_of_conductivity": 13}, "ground_state": {"method": "r²SCAN", "program": "dft", "energy_above_hull_meV_per_atom": 30, "magnetic_order": "none"}, "notes_on_the_results": {"notes": ["The conductivity would be 20% higher without four-phonon scattering, and 1% lower in the relaxation-time approximation.", "Our own correction for the longest sound waves, which phono3py's mesh samples poorly, gives 12% of the conductivity.", "The grains' walls are taken to scatter every phonon. The conductivity in grains includes 0.41 W/(m K) of tunnelling, which was calculated again with the walls' scattering added to the modes' widths. The values by axis within one grain include tunnelling.", "Tunnelling isn't calculated again for the mean values without four-phonon scattering and with one isotope of each element, but is held at 0.41 W/(m K).", "By the fitted force constants, the lowest optical mode at Γ is 105 cm⁻¹, moving the atoms mostly perpendicular to c, with 57% of its kinetic energy on Ba, 23% on O and 16% on Ge; and the lowest mode of the waves that double the cell, at q = (0, 0, 3/2), is 67 cm⁻¹, moving the atoms mostly perpendicular to c, with 90% of its kinetic energy on Ba. A mode can be low because its atoms are heavy, so these shares needn't show which atom is held most loosely.", "A separate calculation of its harmonic spectrum, by frozen waves, found no imaginary mode at its own wavevectors."]}, "run_times": {"this_property": ["Drawing of randomly displaced supercells: 1 s on 4 vCPUs (Intel Xeon).", "r²SCAN single point, 144 runs: from 7 s (30 atoms, 2×2×2 k-mesh) to 19 s (40 atoms, 12 k-points) on 4 vCPUs (AMD EPYC), summing to 29 min.", "r²SCAN single point, 2 runs (50 atoms, 12 k-points): 7 to 8 s each on 16 vCPUs (AMD EPYC).", "r²SCAN DFPT permittivity and Born charges with their ground state (10 atoms, 81 k-points, further k-points of its own for the field's response): 11 s on 16 vCPUs (AMD EPYC).", "phono3py and FourPhonon, phonon Boltzmann transport with three-phonon scattering and randomly sampled four-phonon processes, after a fit of force constants to given forces (10 atoms, 1,089 three-phonon q-points): 3.8 min on 16 vCPUs (AMD EPYC).", "Together these used 3.1 vCPU-hours."]}}